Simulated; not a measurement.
{"formula": "MgZnSnSe4", "space_group": "I-4", "property": "Seebeck coefficient against doping and temperature", "of": {"carriers": "electrons"}, "method": {"name": "Boltzmann equation at a constant relaxation time, on r²SCAN's bands with spin–orbit coupling and without rVV10", "program": "The DFT code and BoltzTraP2 26.3.1", "known_error": "In our only tests with gaps over 1 eV in r²SCAN, on three oxides and TiCoSb, whose gaps reach 2.2 eV, it fell short of all 14 measured coefficients, typically by a third."}, "notes": ["BoltzTraP2 interpolated the bands from 118 k-points that symmetry leaves distinct, and misses further points near the edges by about 1 meV.", "Each mass is that of one parabolic band with as many electrons and the same conductivity or Seebeck coefficient.", "The values without an axis are for grains of all orientations side by side.", "While one sign of carrier conducts, the coefficient depends on how the relaxation time changes with energy, and not on its length. The second set of values has scattering in proportion to the density of states, which in doped crystals missed measurements by more, nearly always falling short, and sometimes had the wrong sign.", "Doping only moves the Fermi level in the static crystal's bands, which is crude at 10²¹ per cm³. Phonon drag and polarons are left out, and whether the crystal can be so doped or so heated isn't calculated.", "The remaining notes are on the crystal's structure and ground state.", "The gap in r²SCAN+rVV10 is typically 20 to 30% too narrow, by our tests.", "With spin–orbit coupling a gap in r²SCAN+rVV10 is usually too narrow, so it needn't be nearer the real one than the gap without."], "caution": "Some of these results are doubtful; see the notes after them.", "structure": {"cell": {"a": 5.737, "c": 11.21}, "sites": [["Mg", "2a", 0, 0, 0], ["Zn", "2c", 0, 0.5, 0.25], ["Sn", "2b", 0, 0, 0.5], ["Se", "8g", 0.2352, 0.259, 0.6395]], "relaxed_in": "r²SCAN+rVV10", "starting_structure": "a calculated one from the Alexandria database"}, "values": {"net_doping_per_cm3": [1e+18, 1e+19, 1e+20, 1e+21], "seebeck_coefficient_microvolt_per_K": {"300 K": [-298, -125, -37, null], "600 K": [-395, -208, -90, null], "900 K": [-474, -284, -148, -93]}, "seebeck_coefficient_with_scattering_by_density_of_states_microvolt_per_K": {"300 K": [-244, -81, 1, null], "600 K": [-331, -145, -7, null], "900 K": [-390, -198, -36, 64]}, "seebeck_coefficient_by_axis_microvolt_per_K": {"a": {"300 K": [-299, -126, -39, null], "600 K": [-396, -210, -95, null], "900 K": [-480, -291, -158, -106]}, "c": {"300 K": [-297, -124, -33, null], "600 K": [-390, -203, -75, null], "900 K": [-458, -266, -116, -17]}}, "conductivity_over_relaxation_time_1e18_per_ohm_m_s": {"300 K": [0.12, 1.1, 7.8, null], "600 K": [0.11, 1.0, 7.2, null], "900 K": [0.085, 0.82, 6.0, 27]}, "conductivity_over_relaxation_time_by_axis_1e18_per_ohm_m_s": {"a": {"300 K": [0.13, 1.2, 8.6, null], "600 K": [0.11, 1.1, 7.9, null], "900 K": [0.093, 0.89, 6.8, 35]}, "c": {"300 K": [0.11, 0.98, 6.4, null], "600 K": [0.091, 0.86, 5.7, null], "900 K": [0.07, 0.67, 4.5, 12]}}, "undoped_seebeck_coefficient_microvolt_per_K": {"900 K": -555}, "undoped_seebeck_coefficient_with_scattering_by_density_of_states_microvolt_per_K": {"900 K": -894}, "undoped_seebeck_coefficient_by_axis_microvolt_per_K": {"a": {"900 K": -577}, "c": {"900 K": -499}}, "undoped_conductivity_over_relaxation_time_1e18_per_ohm_m_s": {"900 K": 0.00021}, "undoped_conductivity_over_relaxation_time_by_axis_1e18_per_ohm_m_s": {"a": {"900 K": 0.00023}, "c": {"900 K": 0.00018}}, "undoped_carriers_of_each_sign_per_cm3": {"900 K": 2000000000000000.0}, "fermi_level_above_the_conduction_band_bottom_eV": {"300 K": [-0.02, 0.07, 0.28, null], "600 K": [-0.11, 0.03, 0.25, null], "900 K": [-0.23, -0.04, 0.2, 0.48]}, "conductivity_mass_in_electron_masses": {"300 K": [0.23, 0.25, 0.36, null], "600 K": [0.27, 0.28, 0.39, null], "900 K": [0.33, 0.35, 0.47, 1.0]}, "seebeck_mass_in_electron_masses": {"300 K": [0.22, 0.22, 0.27, null], "600 K": [0.23, 0.24, 0.34, null], "900 K": [0.29, 0.3, 0.43, 1.1]}, "highest_power_factor_over_relaxation_time_1e10_W_per_m_K2_s": {"300 K": 4.8, "600 K": 14, "900 K": 24}, "doping_at_that_power_factor_per_cm3": {"300 K": 5e+20, "600 K": 8e+20, "900 K": 8e+20}, "seebeck_coefficient_at_that_power_factor_microvolt_per_K": {"300 K": -45, "600 K": -73, "900 K": -99}, "with_a_coefficient_of_at_least_100_microvolt_per_K": {"highest_power_factor_over_relaxation_time_1e10_W_per_m_K2_s": {"300 K": 1.8, "600 K": 5.2, "900 K": 24}, "doping_at_that_power_factor_per_cm3": {"300 K": 9e+18, "600 K": 6e+19, "900 K": 8e+20}, "seebeck_coefficient_at_that_power_factor_microvolt_per_K": {"300 K": -135, "600 K": -101, "900 K": -101}}, "gap_of_these_bands_eV": 1.62}, "ground_state": {"method": "r²SCAN+rVV10", "program": "dft", "energy_above_hull_meV_per_atom": 43, "magnetic_order": "none"}, "notes_on_the_results": {"notes": ["The bands have a gap of 1.62 eV, against a gap of 1.73 eV without spin–orbit coupling.", "Within 0.3 eV of their bottom, the conduction bands have minima at Γ (one valley).", "The undoped values hang on the gap, and the coefficient above all on the assumption that electrons and holes have the same relaxation time. At 900 K they hold only for a perfect crystal, since a real one's defects can outnumber so few carriers. At 900 K the coefficient can be tens of μV/K off, since the sums count no state over 18 kT from the Fermi level. At 300 and 600 K the gap is too wide for the sums to give them.", "A null Seebeck coefficient at one doping is where the Fermi level would lie over 0.5 eV beyond the gap, which wasn't calculated.", "The highest power factor is sought among the dopings of 10¹⁷ to 10²¹ per cm³ that give the coefficient the carriers' own sign, and leave the Fermi level within 0.5 eV of the gap. At 300, 600 and 900 K its coefficient is under 100 μV/K in size, so the carriers' own conduction of heat would leave a poor thermoelectric."]}, "run_times": {"this_property": ["r²SCAN single point, 2 runs (7 atoms): 10 s (4×4×4 k-mesh) and 18 s (200 k-points) on 4 vCPUs (AMD EPYC).", "r²SCAN single point with band energies, 2 runs (7 atoms, 4×4×4 k-mesh): 8 s (bands at 3 k-points) and 16 s (bands at 62 k-points) on 4 vCPUs (AMD EPYC).", "r²SCAN+SOC single point with band energies, 3 runs (7 atoms, 4×4×4 k-mesh): from 8 s (bands at 21 k-points) to 15 s (bands at 92 k-points) on 16 vCPUs (AMD EPYC), summing to 33 s.", "r²SCAN+SOC single point with band energies (7 atoms, 4×4×4 k-mesh, bands at 3 k-points): 26 s on 4 vCPUs (Intel Xeon).", "BoltzTraP2, band interpolation and Boltzmann transport (7 atoms, 10 bands, 118 irreducible k-points): 13 s on 4 vCPUs (AMD EPYC).", "BoltzTraP2, band interpolation and search for valleys (7 atoms, 10 bands, 118 irreducible k-points): 9 s on 4 vCPUs (AMD EPYC).", "Together these used 15 vCPU-minutes."]}}